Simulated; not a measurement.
{"formula": "Sr2Pt5B4", "space_group": "C2/m", "property": "electric field gradients and quadrupole couplings", "method": {"name": "r²SCAN", "program": "dft", "known_error": "These runs use's own PAW data, which differ from the ground state's."}, "notes": ["The gradients are for atoms at rest. Vzz is the tensor's principal value of largest size. A coupling is the size of eQVzz/h, for the isotope's tabulated quadrupole moment Q (Stone, IAEA, INDC(NDS)-0833, 2021). A site's number counts its element's sites in the structure's order.", "Spin–orbit coupling is left out, which can move the gradients at and beside Pt. In our tests it moved some heavy elements' by next to nothing, and Bi's in Bi₂Se₃ by over half."], "caution": "Some of these results are doubtful; see the notes after them.", "structure": {"cell": {"a": 10.21, "b": 5.499, "c": 7.384, "beta": 124.83}, "sites": [["Sr", "4i", 0.2804, 0, 0.8687], ["Pt", "2a", 0, 0, 0], ["Pt", "8j", 0.0745, 0.2445, 0.3736], ["B", "4i", 0.221, 0, 0.3258], ["B", "4i", 0.402, 0, 0.3729]], "relaxed_in": "r²SCAN", "starting_structure": "a calculated one from the Alexandria database"}, "values": {"sites": {"Sr": {"Vzz_1e21_V_per_m2": -2.96, "asymmetry": 0.59, "isotope": "87Sr", "quadrupole_coupling_size_MHz": 21.8, "highest_NQR_line_MHz": 3.53}, "Pt1": {"Vzz_1e21_V_per_m2": -41.0, "asymmetry": 0.2, "Vzz_axis": "at 30° to its shortest bond (to B)"}, "Pt2": {"Vzz_1e21_V_per_m2": -21.3, "asymmetry": 0.35, "Vzz_axis": "at 14° to its shortest bond (to B)"}, "B1": {"Vzz_1e21_V_per_m2": -1.61, "asymmetry": 0.01, "isotope": "11B", "quadrupole_coupling_size_MHz": 1.58, "highest_NQR_line_MHz": 0.79}, "B2": {"Vzz_1e21_V_per_m2": -1.38, "asymmetry": 0.23, "isotope": "11B", "quadrupole_coupling_size_MHz": 1.35, "highest_NQR_line_MHz": 0.683}}}, "ground_state": {"method": "r²SCAN", "program": "dft", "energy_above_hull_meV_per_atom": 77, "magnetic_order": "none"}, "notes_on_the_results": {"notes": ["By Löwdin's projections in the DFT code, Pt1's d orbitals hold 8.96 electrons, and dxy + dx²−y² − (dxz + dyz)/2 − dz² is +0.25, with z along the axis of Vzz; Pt2's d orbitals hold 8.84 electrons, and dxy + dx²−y² − (dxz + dyz)/2 − dz² is +0.31, with z along the axis of Vzz. These counts move charge from anions to cations, so they compare only between sites with like neighbours, and to about 0.03 electron. A positive imbalance makes Vzz more positive, but uneven p orbitals, which aren't counted, often outweigh it.", "The gradient at Pt1 and Pt2 is what is left of large parts that cancel.", "At Sr, B1 and B2, a coarser mesh of k-points may change the gradient by up to a quarter, or by 0.04 × 10²¹ V/m² where it is small.", "We haven't compared a gradient at Pt1 and Pt2 with measurement, so the known error doesn't cover it."]}, "run_times": {"this_property": ["r²SCAN single point with electric field gradients (11 atoms, 1,176 k-points): 2.1 min on 4 vCPUs (Intel Xeon).", "r²SCAN single point with electric field gradients on a coarser k-mesh as a check (11 atoms, 567 k-points): 49 s on 4 vCPUs (Intel Xeon).", "r²SCAN single point (11 atoms, 567 k-points): 15 s on 16 vCPUs (AMD EPYC).", "Together these used 16 vCPU-minutes."]}}